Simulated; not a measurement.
{"formula": "HgTlAt", "space_group": "P4/nmm", "property": "refractive index and optical absorption", "method": {"name": "r²SCAN+rVV10 by independent particles, moved to HSE06's gap, without excitons, local fields, phonons or spin–orbit coupling", "program": "dft", "known_error": "In our tests on 54 crystals with direct gaps over 1.2 eV, it missed the refractive index measured below the gap by 3% on average, while Abbe numbers were about a quarter too high, and absorption near the edge was often only half the measured."}, "notes": ["If p, d or f levels of Hg, Tl and At form a band edge, spin–orbit coupling mixes them, which can shrink the spread between polarisations.", "In our tests on five halides of Tl or Pb, HSE06's gap with the coupling was 0.4 to 1.0 eV narrower than the measured one.", "The remaining notes are on the crystal's structure and ground state.", "Nearly all the compounds of At from which the hull is built are copies of like elements' compounds, so a missing competing phase is likelier than usual.", "Spin–orbit coupling, left out unless a result names it, is strong in At. In our r²SCAN tests it raised four astatides' formation energies by 0.2 eV per At atom, lowered KAtF₄'s by as much, and narrowed the astatides' gaps by up to 0.9 eV.", "Without spin–orbit coupling, a narrow gap in r²SCAN+rVV10 of a compound of Sb, Te, Hg or Tl can be too wide as well as too narrow.", "With spin–orbit coupling a gap in r²SCAN+rVV10 is usually too narrow, so it needn't be nearer the real one than the gap without."], "caution": "Some of these results are doubtful; see the notes after them.", "values": {"refractive_index_at_long_wavelengths": 3.21, "electronic_permittivity": 10.3, "refractive_index_at_589_nm": 4.37, "refractive_index_at_589_nm_by_polarisation": {"across c": 4.39, "along c": 4.33}, "birefringence_at_long_wavelengths": 0.018, "birefringence_at_589_nm": 0.062, "abbe_number": null, "onset_of_direct_absorption_at_1_per_μm_eV": 1.85, "onset_above_band_gap_eV": 1.18, "onset_of_direct_absorption_at_10_per_μm_eV": 2.15, "direct_absorption_at_589_nm_per_μm": 7.9, "efficiency_of_an_ideal_solar_cell_0.5_μm_thick_by_direct_absorption_percent": 6.1}, "structure": {"origin_choice": 2, "cell": {"a": 4.887, "c": 8.983}, "sites": [["Hg", "2a", 0.75, 0.25, 0], ["Tl", "2c", 0.25, 0.25, 0.2762], ["At", "2c", 0.25, 0.25, 0.6557]], "relaxed_in": "r²SCAN+rVV10", "starting_structure": "a guess, made by putting other elements into another crystal's structure, with its cell estimated from like compounds, by learned potentials and a fit to DFT's volumes"}, "ground_state": {"method": "r²SCAN+rVV10", "program": "dft", "energy_above_hull_meV_per_atom": 32, "magnetic_order": "none"}, "notes_on_the_results": {"notes": ["Every transition is moved up by 0.04 eV, which makes the least direct gap 1.84 eV, as in HSE06. The band gap in HSE06 is 0.67 eV, and without phonons nothing is absorbed between the two.", "The transition across r²SCAN+rVV10's least direct gap, at A, is allowed: its Kane energy 2|p|²/m is 4.47 eV, as a mean over polarisations (6.7 across c and 0.00 along c). Several states lie at each end, and the Kane energy is summed over those at one end.", "Some polarisation reaches 1 per μm at 1.84 eV, and at 2.10 eV all of them do, a spread of 0.26 eV. By axis, it is first reached at 1.84 eV across c and 2.10 eV along c.", "Up to 9 eV, the mean ε₂, smoothed by 0.1 eV, has a peak of 21 at 2.9 eV.", "Light of 589 nm lies above the direct gap, so the index there is the real part of a complex one, which we haven't tested and which can change fast with the wavelength. The mean index rises by 0.7522 from 656 to 486 nm, for an Abbe number of 4.5, which doesn't count, since the crystal absorbs at or near those wavelengths.", "Sunlight (AM1.5G) offers 61.1 mA/cm² above the band gap of 0.67 eV, of which a film 500 nm thick on a mirror, with no reflection at its front, absorbs 18.0 by direct transitions. With only the radiative loss of a perfect absorber with that gap, a film's efficiency would be 6.1%. With so indirect a gap a real film also absorbs with a phonon's help, as silicon does, and could be far more efficient.", "Spin–orbit coupling, which is left out, narrows the least direct gap by 0.40 eV, and may move the onsets by as much. The absorption at 589 nm could then be much stronger. A solar cell's efficiency could be far from this one.", "The onsets share the error of HSE06's gap. In our tests on 27 semiconductors to which it gave under 1 eV, HSE06 missed the measured gap by 0.2 eV on average."]}, "run_times": {"this_property": ["HSE06 single point with band energies (6 atoms, 64 k-points, bands at 3 k-points): 42 s on 16 vCPUs (Intel Xeon).", "r²SCAN+rVV10 single point with independent-particle optics, 2 runs (6 atoms, 72 k-points): 25 s (1 k-point for the optics, 13 empty bands) and 1.9 min (37 empty bands, k·p interpolation between the k-points) on 4 vCPUs (Intel Xeon).", "Together these used 21 vCPU-minutes."]}}